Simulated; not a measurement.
{"formula": "KNa2Tl3I6", "space_group": "C2/m", "property": "electric field gradients and quadrupole couplings", "method": {"name": "r²SCAN+rVV10", "program": "our DFT code", "known_error": "In our tests on 74 crystals, 83 quadrupole couplings of various elements lay typically 10% from the measured ones, and within 25% four times in five, though small ones can be far off."}, "notes": ["The gradients are for atoms at rest. Vzz is the tensor's principal value of largest size. A coupling is the size of eQVzz/h, for the isotope's tabulated quadrupole moment Q (Stone, IAEA, INDC(NDS)-0833, 2021). A site's number counts its element's sites in the structure's order.", "Spin–orbit coupling is left out, which can move the gradients at and beside Tl and I. In our tests it moved some heavy elements' by next to nothing, and Bi's in Bi₂Se₃ by over half.", "We haven't compared a gradient at Tl1 and Tl2 with measurement, so the known error doesn't cover it.", "The remaining notes are on the crystal's structure and ground state.", "Without spin–orbit coupling, the gap in r²SCAN+rVV10 of a halide of Tl or Pb is typically about 10% too narrow.", "With spin–orbit coupling a gap in r²SCAN+rVV10 is usually too narrow, so it needn't be nearer the real one than the gap without."], "caution": "Some of these results are doubtful; see the notes after them.", "structure": {"cell": {"a": 21.007, "b": 4.759, "c": 9.71, "beta": 104.53}, "sites": [["K", "2a", 0, 0, 0], ["Na", "4i", 0.3296, 0, 0.6636], ["Tl", "2c", 0, 0, 0.5], ["Tl", "4i", 0.3369, 0, 0.1713], ["I", "4i", 0.17, 0, 0.102], ["I", "4i", 0.1723, 0, 0.5696], ["I", "4i", 0.4878, 0, 0.7451]], "relaxed_in": "r²SCAN+rVV10", "starting_structure": "a calculated one from the Alexandria database"}, "values": {"sites": {"K": {"Vzz_1e21_V_per_m2": 0.55, "asymmetry": 0.67, "isotope": "39K", "quadrupole_coupling_size_MHz": 0.807, "highest_NQR_line_MHz": 0.432}, "Na": {"Vzz_1e21_V_per_m2": -0.167, "asymmetry": 0.49, "isotope": "23Na", "quadrupole_coupling_size_MHz": 0.421, "highest_NQR_line_MHz": 0.219}, "Tl1": {"Vzz_1e21_V_per_m2": 4.93, "asymmetry": 0.38}, "Tl2": {"Vzz_1e21_V_per_m2": -2.49, "asymmetry": 0.82}, "I1": {"Vzz_1e21_V_per_m2": 1.54, "asymmetry": 0.59, "Vzz_axis": "at 47° to its shortest bond (to Na)", "isotope": "127I", "quadrupole_coupling_size_MHz": 25.6, "highest_NQR_line_MHz": 7.24}, "I2": {"Vzz_1e21_V_per_m2": 2.93, "asymmetry": 0.61, "Vzz_axis": "at 58° to its shortest bond (to Na)", "isotope": "127I", "quadrupole_coupling_size_MHz": 48.8, "highest_NQR_line_MHz": 13.8}, "I3": {"Vzz_1e21_V_per_m2": 3.2, "asymmetry": 0.45, "Vzz_axis": "at 25° to its shortest bond (to Na)", "isotope": "127I", "quadrupole_coupling_size_MHz": 53.2, "highest_NQR_line_MHz": 15.4}}}, "ground_state": {"method": "r²SCAN+rVV10", "program": "our DFT code", "energy_above_hull_meV_per_atom": 23, "magnetic_order": "none"}, "repeats": [{"of": "a calculation of field gradients", "report": ["Electric field gradients at I, by VASP in r²SCAN+rVV10, for the crystal at rest. Vzz is the tensor's principal value of largest size, in 10²¹ V/m², and η its asymmetry. C_Q is the size of eQVzz/h, for ¹²⁷I, which has spin 5/2 and Q = −688 mb. Every atom is held where it was in our DFT code's calculation of the field gradients.", "I1: Vzz = +1.55 at 47° to its shortest bond (to Na) and η = 0.65, so ¹²⁷I has C_Q = 25.8 MHz and its highest NQR line at 7.22 MHz.", "I2: Vzz = +2.85 at 58° to its shortest bond (to Na) and η = 0.63, so ¹²⁷I has C_Q = 47.4 MHz and its highest NQR line at 13.3 MHz.", "I3: Vzz = +3.17 at 24° to its shortest bond (to Na) and η = 0.45, so ¹²⁷I has C_Q = 52.7 MHz and its highest NQR line at 15.3 MHz.", "Of these sites I3 counts, since its gradient is the largest.", "Vzz at other sites: K +0.54, Na −0.18, Tl1 +4.09, Tl2 −2.12.", "Spin–orbit coupling is left out, which can move the gradients at and beside Tl and I.", "In our tests in r²SCAN, gradients of over 10²¹ V/m² differed between the two codes by 2.5% in the median, and by 14% or more at one site in ten.", "The number of sites follows from the structure, which the repeat holds, so it isn't checked."]}], "notes_on_the_results": {"notes": ["By Löwdin's projections, I1's p orbital along the axis of Vzz holds 1.82 electrons, and the two across it 1.83 each on average; I2's p orbital along the axis of Vzz holds 1.81 electrons, and the two across it 1.83 each on average; I3's p orbital along the axis of Vzz holds 1.82 electrons, and the two across it 1.83 each on average. These counts move charge from anions to cations, so they compare only between sites with like neighbours, and to about 0.03 electron. In our tests an imbalance of under 0.2 electron followed the gradient poorly.", "Where the asymmetry is near 1, Vzz's sign and axis say little."]}, "run_times": {"this_property": ["Our DFT code, r²SCAN+rVV10 single point with electric field gradients (12 atoms, 96 k-points): 15 s on 16 vCPUs (Intel Xeon).", "Our DFT code, r²SCAN+rVV10 single point (12 atoms, 96 k-points): 20 s on 16 vCPUs (Intel Xeon).", "Together these used 9.3 vCPU-minutes."]}}